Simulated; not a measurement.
{"title": "The residual resistivity of W (bcc) with N between the sites, 6.0 for each 100 of all its sites", "composition, at.%": {"W": 94.3, "N": 5.7}, "the perfect crystal": "W (bcc), Im-3m (229)", "series": ["The residual resistivity of W (bcc) with N between the sites", "The residual resistivity of W (bcc) with defects, about 6 for each 100 of all the crystal's sites", "The residual resistivity of conductors with N between the sites, about 6 for each 100 of all the crystal's sites"], "method": "The Kubo–Greenwood formula, summed by our own script on the levels and velocities of plane-wave PAW DFT in VASP 6.6.1, in r²SCAN, PBEsol and LDA, all on structures that PBEsol relaxed at 520 eV on 2×2×2 k-points. Each method has one self-consistent run on each cell, on 8 other inequivalent k-points, at 400 eV, with a Gaussian smearing of 0.1 eV and the PBE PAW datasets N and W. The runs have no spin, and no moments were tried. A periodic cell conducts perfectly by itself, so each one's conductivity, as a mean over directions, was summed with an added scattering rate η of 0.1 to 0.5 eV (a Lorentzian's half width), and fitted to 1/(ρ + aη) + cη. The result is the cells' mean ρ, and the extrapolation is our own. The atoms are at rest, so it leaves out phonons, as well as grain boundaries, surfaces, spin–orbit coupling and localisation beyond the cell.", "structures found by": "Three supercells of different shapes each had 200 W sites. In each, 12 N atoms were put at random, but at least 2.45 Å apart, on images of one place. That place is the lowest that the learned potential PET-MAD found for a lone one, by relaxing it from 3 holes and points between neighbours. Each cell was shaken and relaxed on PET-MAD, and PBEsol then relaxed its atoms and its cell. The disorder is frozen in, and wasn't annealed. We didn't calculate whether the crystal would hold so much, or would hold it in this form, so a real film may instead have other defects, clusters or a second phase.", "our tests": "We compared about 680 of our results with about 3 defects for each 100 sites, in PBEsol, with the dilute limit by another method and program, which they needn't match exactly. In hosts with ample carriers, about 530 defects with no spin gave a median of 0.99 times that limit, with four fifths between 0.78 and 1.22 times, and all between 0.3 and 2.5. Another 70 weak scatterers, whose limit is under 5 µΩ·cm, gave 0.8 to 2.3 times, and 34 that were run with spin 0.2 to 1.9. In semimetals and other hosts with few carriers, 46 gave 0.1 to 3.3 times. That leaves out the cases that we call unresolved and ten whose guests lay in another place, and no larger amount was compared. The functionals share these errors, so their spread is no bound on them.", "lab check": "This method narrowly passed its lab check on crystals. r²SCAN (or PBEsol, for three with moments) was off by a factor of 1.32 on average, where our limit for passing is 1.35, against the measured residual resistivities of 21 crystals with 2 to 26% of vacancies or solutes. It gave 0.6 to 1.3 times the measured value, but 3.5 times for one nitride whose perfect crystal is unstable. It put in the right order all ten pairs that differ only in amount, and whose measured values differ by over 20%. None had interstitials or exchanged atoms, and none was of NiAl, TiN, Ru, Mo, Rh or Ir.", "doubts": ["Spin–orbit coupling, which these values lack, raised the resistivity of a lone defect of their sort by 27% in our other runs."], "results": {"r²SCAN": {"the residual resistivity, in µΩ·cm": 44.3, "the same from each cell alone, µΩ·cm": [49.1, 42.3, 41.5], "the same from η of 0.2 to 0.6 eV, µΩ·cm": 46.5, "the same for the perfect crystal, which should give zero, µΩ·cm": 0.1, "states at the Fermi level, per eV and atom": 0.47, "the perfect crystal's states there": 0.4}, "PBEsol": {"the residual resistivity, in µΩ·cm": 41.4, "the same from each cell alone, µΩ·cm": [46.2, 39.5, 38.5], "the same from η of 0.2 to 0.6 eV, µΩ·cm": 43.4, "the same for the perfect crystal, which should give zero, µΩ·cm": 0.1, "states at the Fermi level, per eV and atom": 0.52, "the perfect crystal's states there": 0.44}, "LDA": {"the residual resistivity, in µΩ·cm": 39.9, "the same from each cell alone, µΩ·cm": [44.3, 37.9, 37.5], "the same from η of 0.2 to 0.6 eV, µΩ·cm": 41.9, "the same for the perfect crystal, which should give zero, µΩ·cm": 0.1, "states at the Fermi level, per eV and atom": 0.53, "the perfect crystal's states there": 0.45}}, "the methods' range, as % of their mean": 11, "the resistivity over the number of defects for each 100 of all the sites, µΩ·cm": {"r²SCAN": 7.4, "PBEsol": 6.9, "LDA": 6.6}, "each element's rough share of the states at the Fermi level within the atoms' spheres, in r²SCAN, %": {"W": 99, "N": 1}, "the relaxed cells, in PBEsol": {"density, g/cm³": 19.2, "the perfect crystal's density, g/cm³": 19.7, "swelling over the perfect crystal with as many sites, % by volume (unsure by 0.5 points or more)": 2.9, "a guest's mean number of host atoms within 1.25 times its distance from the second nearest": {"W": 5.9}, "the largest principal strain of any cell against the perfect crystal, at equal volumes, % (unsure by up to 2 points)": 1.1, "rms move of the atoms from their sites, Å": 0.14, "shortest and typical distance from an atom of the first element to the nearest of the second, Å": {"N–N": [2.88, 4.09], "N–W": [1.91, 1.94], "W–W": [2.5, 2.67]}}, "the first cell": {"vectors, Å": [[-3.145, -6.403, -12.646], [3.153, -12.828, 6.332], [-14.187, -1.602, 4.752]], "atoms, Å": [["N", -3.15, -14.4, -0.01], ["N", -3.15, -11.21, -9.47], ["N", -1.64, -7.97, 0.0], ["N", -15.78, -7.98, -3.14], ["N", -9.47, -19.22, -1.55], ["N", -6.28, -8.01, 3.17], ["N", -11.01, -9.63, -1.55], ["N", -9.47, -14.41, 6.39], ["N", -4.72, -9.46, -6.4], ["N", -11.06, -9.56, 6.36], ["N", -4.71, -12.79, -4.7], ["N", -9.46, -12.81, 1.61], ["W", -9.45, -19.26, -3.48], ["W", -7.84, -17.65, -4.77], ["W", -6.3, -16.1, -6.32], ["W", -6.32, -19.24, -3.18], ["W", -4.72, -17.74, -4.74], ["W", -3.12, -16.11, -6.29], ["W", -1.58, -14.5, -7.81], ["W", -1.55, -17.66, -4.73], ["W", -14.17, -14.49, -4.77], ["W", -12.58, -12.81, -6.34], ["W", -14.15, -17.65, -1.55], ["W", -12.58, -16.05, -3.14], ["W", -10.96, -14.41, -4.75], ["W", -9.43, -12.78, -6.34], ["W", -7.9, -11.16, -7.9], ["W", -6.34, -9.55, -9.49], ["W", -4.73, -7.97, -11.08], ["W", -12.59, -19.2, 0.03], ["W", -10.98, -17.67, -1.56], ["W", -9.41, -16.05, -3.19], ["W", -7.85, -14.46, -4.77], ["W", -6.28, -12.82, -6.29], ["W", -4.72, -11.13, -7.9], ["W", -3.14, -9.27, -9.51], ["W", -7.91, -17.68, -1.56], ["W", -6.3, -16.1, -3.13], ["W", -4.71, -14.76, -4.69], ["W", -3.16, -12.87, -6.24], ["W", -1.57, -11.34, -7.94], ["W", -4.76, -17.69, -1.58], ["W", -3.13, -16.1, -3.13], ["W", -1.57, -14.46, -4.71], ["W", -0.02, -15.97, -3.16], ["W", -15.72, -9.59, -6.35], ["W", -14.16, -7.98, -7.89], ["W", -14.12, -11.28, -4.77], ["W", -12.63, -9.6, -6.27], ["W", -11.08, -7.97, -7.88], ["W", -14.17, -14.48, -1.58], ["W", -12.61, -12.92, -3.21], ["W", -11.03, -11.25, -4.74], ["W", -9.56, -9.58, -6.3], ["W", -7.95, -7.96, -7.92], ["W", -6.3, -6.41, -9.48], ["W", -12.6, -16.03, 0.02], ["W", -11.01, -14.55, -1.61], ["W", -9.39, -12.88, -3.26], ["W", -7.92, -11.2, -4.72], ["W", -6.67, -9.55, -6.32], ["W", -4.76, -7.98, -7.88], ["W", -3.1, -6.33, -9.45], ["W", -11.04, -17.52, 1.62], ["W", -9.43, -16.03, 0.01], ["W", -7.81, -14.5, -1.63], ["W", -6.24, -12.83, -3.21], ["W", -4.79, -10.85, -4.85], ["W", -2.79, -9.64, -6.29], ["W", -15.57, -9.92, -3.16], ["W", -7.86, -17.57, 1.64], ["W", -6.31, -16.05, 0.01], ["W", -4.68, -14.46, -1.55], ["W", -3.18, -12.79, -3.21], ["W", -1.49, -11.26, -4.74], ["W", -3.16, -16.36, 0.01], ["W", -1.6, -14.39, -1.55], ["W", 0.01, -12.83, -3.15], ["W", -0.03, -15.99, 0.03], ["W", -14.2, -8.02, -4.67], ["W", -12.62, -6.39, -5.95], ["W", -14.04, -11.34, -1.57], ["W", -12.55, -9.64, -3.11], ["W", -11.03, -8.0, -4.67], ["W", -9.49, -6.4, -6.29], ["W", -12.58, -12.9, 0.01], ["W", -11.02, -11.58, -1.64], ["W", -9.49, -9.62, -3.12], ["W", -7.94, -7.97, -4.69], ["W", -6.35, -6.45, -6.32], ["W", -4.71, -4.82, -7.91], ["W", -12.63, -15.9, 3.21], ["W", -10.99, -14.39, 1.61], ["W", -9.38, -12.94, -0.33], ["W", -7.85, -11.23, -1.62], ["W", -6.36, -9.56, -3.16], ["W", -4.71, -7.92, -4.79], ["W", -3.09, -6.37, -6.35], ["W", -9.46, -16.0, 3.22], ["W", -7.88, -14.4, 1.6], ["W", -6.28, -12.83, -0.06], ["W", -4.75, -11.13, -1.64], ["W", -3.14, -9.59, -3.22], ["W", -1.47, -7.99, -4.82], ["W", -6.29, -16.0, 3.17], ["W", -4.71, -14.43, 1.54], ["W", -3.15, -12.46, -0.06], ["W", -1.55, -11.18, -1.65], ["W", -14.1, -11.24, 1.54], ["W", -1.62, -14.41, 1.56], ["W", -0.01, -12.77, 0.02], ["W", 1.54, -14.42, 1.62], ["W", -15.78, -6.03, -3.15], ["W", -14.18, -7.95, -1.59], ["W", -12.62, -6.31, -3.07], ["W", -12.54, -9.62, -0.04], ["W", -11.03, -7.68, -1.56], ["W", -9.44, -6.35, -3.13], ["W", -7.89, -4.83, -4.71], ["W", -12.6, -12.79, 3.22], ["W", -10.99, -11.27, 1.61], ["W", -9.47, -9.6, -0.02], ["W", -7.87, -7.97, -1.55], ["W", -6.3, -6.41, -3.15], ["W", -4.71, -4.83, -4.73], ["W", -11.05, -14.43, 4.86], ["W", -9.51, -12.81, 3.53], ["W", -7.93, -11.28, 1.53], ["W", -6.31, -9.6, -0.01], ["W", -4.75, -7.98, -1.62], ["W", -3.15, -6.38, -3.2], ["W", -1.57, -4.76, -4.73], ["W", -12.61, -3.53, 0.07], ["W", -7.9, -14.44, 4.83], ["W", -6.29, -12.93, 3.15], ["W", -4.74, -11.23, 1.54], ["W", -3.16, -9.48, -0.03], ["W", -1.55, -8.02, -1.94], ["W", -4.72, -14.46, 4.73], ["W", -3.15, -12.85, 3.16], ["W", -1.59, -11.21, 1.61], ["W", -0.09, -9.59, -0.04], ["W", -1.57, -14.45, 4.73], ["W", 0.0, -12.86, 3.18], ["W", 1.53, -11.2, 1.61], ["W", -14.2, -4.76, -1.54], ["W", -14.15, -7.98, 1.55], ["W", -12.61, -6.44, 0.06], ["W", -11.0, -4.74, -1.57], ["W", -12.61, -9.6, 3.1], ["W", -10.99, -8.01, 1.62], ["W", -9.42, -6.39, 0.05], ["W", -7.86, -4.79, -1.57], ["W", -6.3, -3.23, -3.17], ["W", -11.1, -11.11, 4.79], ["W", -9.44, -9.62, 3.16], ["W", -7.84, -8.02, 1.61], ["W", -6.28, -6.38, 0.0], ["W", -4.72, -4.8, -1.58], ["W", -3.17, -3.2, -3.15], ["W", -11.02, -14.43, 7.92], ["W", -9.48, -12.48, 6.41], ["W", -7.83, -11.23, 4.76], ["W", -6.3, -9.96, 3.13], ["W", -4.79, -8.01, 1.63], ["W", -3.13, -6.42, 0.02], ["W", -1.58, -4.79, -1.58], ["W", -7.93, -14.47, 7.89], ["W", -6.28, -12.85, 6.26], ["W", -4.71, -11.3, 4.75], ["W", -3.21, -9.71, 3.23], ["W", -1.73, -8.09, 1.95], ["W", -0.08, -6.44, -0.04], ["W", -3.14, -12.88, 6.31], ["W", -1.57, -11.29, 4.78], ["W", -0.03, -9.74, 3.25], ["W", 0.01, -12.86, 6.33], ["W", 1.6, -11.26, 4.76], ["W", -14.22, -4.83, 1.65], ["W", -12.62, -6.43, 3.22], ["W", -11.01, -4.84, 1.64], ["W", -9.45, -3.23, 0.0], ["W", 1.2, -8.05, 1.58], ["W", -11.06, -8.04, 4.78], ["W", -9.46, -6.39, 3.19], ["W", -7.89, -4.76, 1.57], ["W", -6.29, -3.21, -0.02], ["W", -11.07, -11.17, 7.94], ["W", -9.12, -9.53, 6.3], ["W", -7.83, -7.96, 4.69], ["W", -6.31, -6.06, 3.14], ["W", -4.7, -4.77, 1.56], ["W", -3.14, -3.22, -0.01], ["W", -1.57, -1.6, -1.57], ["W", -9.47, -12.81, 9.5], ["W", -7.84, -11.19, 7.92], ["W", -6.21, -9.64, 6.31], ["W", -4.76, -8.01, 4.73], ["W", -3.18, -6.36, 3.24], ["W", -1.57, -4.78, 1.64], ["W", -0.01, -3.2, 0.01], ["W", -1.64, -8.12, 4.89], ["W", -0.07, -6.74, 3.35], ["W", -12.61, -3.22, 3.2], ["W", -12.68, -6.43, 6.36], ["W", -11.04, -4.83, 4.77], ["W", -9.47, -3.19, 3.16], ["W", -7.87, -1.64, 1.53], ["W", -7.91, -4.75, 4.77], ["W", -6.34, -3.11, 3.17], ["W", -4.73, -1.62, 1.56], ["W", -17.3, -8.0, -7.89]]}, "run_times": ["relaxations with the learned potential PET-MAD, and not DFT, 5 runs (55 to 212 atoms): 20 to 44 s each on 4 vCPUs (AMD EPYC, Intel Xeon).", "PBEsol relaxation, in VASP, 4 runs (200 to 212 atoms): 1,546 to 4,602 s each on 32 vCPUs (AMD EPYC, Intel Xeon).", "r²SCAN single point with optical matrix elements, in VASP, 6 runs (200 to 212 atoms): 1,446 to 3,115 s each on 32 vCPUs (AMD EPYC, Intel Xeon).", "PBEsol single point with optical matrix elements, in VASP, 6 runs (200 to 212 atoms): 1,070 to 5,038 s each on 32 vCPUs (AMD EPYC, Intel Xeon).", "LDA single point with optical matrix elements, in VASP, 6 runs (200 to 212 atoms): 814 to 3,372 s each on 32 vCPUs (AMD EPYC, Intel Xeon)."]}